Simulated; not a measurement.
{"formula": "Mg6TiO8", "space_group": "Fm-3m", "property": "point defect", "of": {"defect": "Li on Mg's site"}, "method": {"name": "HSE06 supercell at one k-point, with the atoms held where r²SCAN left them after a search in PBEsol, and corrected for its size", "program": "VASP 6.6.1, with our DFT code for the band gap and the permittivities, and pydefect 0.10.1 for the correction", "known_error": "Only two deep acceptors' levels were checked, which were 0.06 and 0.13 eV deeper than measured; it binds localised holes less deeply than our study in r²SCAN, by up to 2 eV in the widest gaps."}, "notes": ["Charges from +1 to −1 were calculated, in a supercell of 90 atoms whose images lie 10.3 Å apart. There, at one mean-value k-point, away from Γ, VASP relaxed ten defect structures with PBEsol, and then, with r²SCAN, the best at each charge that the defect held. A relaxation stops, often at its first step in the second functional, once it is predicted to gain under 4 meV more in the first or 8 meV in the second, and that gain is counted. One that runs out of steps may have up to 50 meV left. The size correction (after Kumagai and Oba) uses a static permittivity of 11.9.", "Only the nearest neighbours are listed, so longer bonds may be left out.", "In such a compound of Ti, HSE06's gap may be too wide as well as too narrow, and the levels' depths err with it.", "The remaining notes are on the crystal's structure and ground state.", "In a wide-gap oxide of Ti, V, Nb, Ta, Mo or W, the gap in r²SCAN is typically 0 to 15% below the measured edge of absorption, by our tests."], "structure": {"cell": {"a": 8.427}, "sites": [["Mg", "24d", 0, 0.25, 0.25], ["Ti", "4a", 0, 0, 0], ["O", "8c", 0.25, 0.25, 0.25], ["O", "24e", 0.2319, 0, 0]], "relaxed_in": "r²SCAN", "starting_structure": "a calculated one, made by putting other elements into a structure from the Materials Project or the Crystallography Open Database and relaxing it with the learned potential PET-OMat"}, "values": {"host_band_gap_eV": 5.47, "stable_charges": [0, -1], "further_charges_may_be_stable": true, "transition_levels": [{"charges": "0/-1", "above_valence_band_eV": 0.64, "below_conduction_band_eV": 4.83}]}, "ground_state": {"method": "r²SCAN", "program": "our DFT code", "energy_above_hull_meV_per_atom": 32, "magnetic_order": "none"}, "notes_on_the_results": {"notes": ["VASP then ran HSE06 on two of the defect's structures and on the perfect cell, with the atoms held. Those are the states that were stable in r²SCAN or might become so, and the hybrid hasn't tested any other charge. The valence-band top is the perfect cell's highest level, moved by r²SCAN's step from its k-point to the true top, and the gap of 5.5 eV is HSE06's by our DFT code.", "As the Fermi level rises through the gap, the defect's charge goes from 0 to −1. (0/−1) lies 0.64 eV above the valence-band top and 4.83 eV below the conduction-band bottom. No positive state was found to be stable in the gap (but no starting structure put a second hole into the first one's distortion).", "Counting from the valence-band top, the study from r²SCAN's energies, in the same gap, has (0/−1) at 1.27 eV. That study's energy at a charge of 0 isn't plain r²SCAN's, whose self-interaction tends to spread a carrier. The trapped hole's energy is taken from its orbital, as calculated in the same structure without that carrier.", "At a charge of −1, it has 6 O at 2.14 to 2.20 Å, where Mg had 6 O at 2.11 Å. At a charge of 0, with one unpaired electron and 81% of the atoms' spin on two O, it has 6 O at 2.01 to 2.45 Å, where Mg had 6 O at 2.11 Å.", "With self-interaction taken out, the study in r²SCAN traps a hole 1.27 eV from the valence-band top, at a charge of 0. Methods can differ by half an eV or more on such a carrier, even on one structure."]}, "run_times": {"this_property": ["Our DFT code, r²SCAN single point (15 atoms, 4×4×4 k-mesh): 7 s on 4 vCPUs (AMD EPYC).", "Our DFT code, HSE06 single point with band energies (15 atoms, 4×4×4 k-mesh, bands at 1 k-point): 16 s on 16 vCPUs (AMD EPYC).", "Our DFT code, r²SCAN single point with band energies (15 atoms, 5×5×5 k-mesh, bands at 4 k-points): 6 s on 4 vCPUs (AMD EPYC).", "Our DFT code, r²SCAN DFPT Γ-point phonons, permittivity and Born charges with their ground state (15 atoms, 4×4×4 k-mesh, further k-points of its own for the field's response): 20 s on 16 vCPUs (AMD EPYC).", "pydefect, finite-size charge corrections, 14 runs: 2 to 5 s each on 4 vCPUs, summing to 38 s.", "Its runs, timed or not, include those on the perfect crystal, and the semilocal search for the defect's structures."]}}